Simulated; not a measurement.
{"formula": "Rh2Te3", "space_group": "R-3c", "property": "electric field gradients and quadrupole couplings", "method": {"name": "r²SCAN", "program": "dft", "known_error": "In our tests on 74 crystals, 83 quadrupole couplings of various elements lay typically 10% from the measured ones, and within 25% four times in five, though small ones can be far off."}, "notes": ["The gradients are for atoms at rest. Vzz is the tensor's principal value of largest size.", "Spin–orbit coupling is left out, which can move the gradients at and beside Te. In our tests it moved some heavy elements' by next to nothing, and Bi's in Bi₂Se₃ by over half."], "caution": "Some of these results are doubtful; see the notes after them.", "structure": {"cell": {"a": 6.778, "c": 17.481}, "sites": [["Rh", "12c", 0, 0, 0.1489], ["Te", "18e", 0.3021, 0, 0.25]], "relaxed_in": "r²SCAN", "starting_structure": "a calculated one, made by putting other elements into a structure from the Materials Project or the Crystallography Open Database and relaxing it with the learned potential PET-OMat"}, "values": {"sites": {"Rh": {"Vzz_1e21_V_per_m2": 1.34, "asymmetry": 0.0, "Vzz_axis": "along c"}, "Te": {"Vzz_1e21_V_per_m2": -18.6, "asymmetry": 0.13}}}, "ground_state": {"method": "r²SCAN", "program": "dft", "energy_above_hull_meV_per_atom": 11, "magnetic_order": "none"}, "notes_on_the_results": {"notes": ["By Löwdin's projections, Rh's d orbitals hold 8.38 electrons, and dxy + dx²−y² − (dxz + dyz)/2 − dz² is −0.02, with z along the axis of Vzz. These counts move charge from anions to cations, so they compare only between sites with like neighbours, and to about 0.03 electron. A positive imbalance makes Vzz more positive, but uneven p orbitals, which aren't counted, often outweigh it.", "At Te, a coarser mesh of k-points may change the gradient by up to a quarter, or by 0.04 × 10²¹ V/m² where it is small.", "The remaining notes are on the crystal's structure and ground state.", "Another structure of this formula, one built by analogy with a form of Rh₂Se₃, in space group Pbcn, lies 9 meV per atom below the crystal."]}, "run_times": {"this_property": ["r²SCAN single point with electric field gradients, 2 runs (10 atoms): 12 s (1,024 k-points) and 19 s (12×12×12 k-mesh) on 16 vCPUs (AMD EPYC).", "r²SCAN single point (10 atoms, 432 k-points): 23 s on 4 vCPUs (AMD EPYC).", "Together these used 9.8 vCPU-minutes."]}}